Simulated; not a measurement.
{"formula": "YCu2", "space_group": "Imma", "property": "the elastic constants, and the bulk, shear and Young's moduli", "method": {"name": "small strains, starting from the crystal as relaxed in rev-vdW-DF2", "program": "VASP 6.6.1", "run_in": "rev-vdW-DF2", "as_run": ["VASP strained the relaxed crystal, in rev-vdW-DF2."], "in_general": "The cell is strained slightly along each independent direction, its atoms are relaxed, and the elastic constants are read from the stresses, in the ground state's own method and magnetic order. The moduli are Hill's means for a dense polycrystal at 0 K. They say how a perfect crystal gives at first, and nothing of when it yields or breaks. Our DFT code, VASP or ABINIT gives the forces and stresses, and our own scripts fit the constants to them. Outside our DFT code they also relax the atoms, and they correct VASP's stress for its cutoff."}, "notes": ["VASP strained the relaxed crystal, in rev-vdW-DF2."], "values": {"bulk_modulus_in_GPa": 86, "shear_modulus_in_GPa": 23, "Young's_modulus_in_GPa": 62}, "structure": {"cell": {"a": 4.251, "b": 6.796, "c": 7.335}, "sites": [["Y", "4e", 0, 0.25, 0.0434], ["Cu", "8h", 0, 0.0498, 0.6645]], "relaxed_in": "rev-vdW-DF2", "starting_structure": "a measured one from the Crystallography Open Database"}, "notes_on_the_results": {"notes": ["Elastic constants in GPa (atoms relaxed under strains of about 2%, x along a and y in the plane of a and b): C₁₁ = 134, C₁₂ = 62.3, C₁₃ = 90.7, C₂₂ = 114, C₂₃ = 56.9, C₃₃ = 123, C₄₄ = 16.7, C₅₅ = 29.3, C₆₆ = 18.5.", "A polycrystal, by Hill's mean: bulk modulus 86.5 GPa, shear modulus 22.6 GPa, Young's modulus 62.4 GPa, Poisson's ratio 0.38."]}, "run_times": {"this_calculation": ["The learned potential PET-OMat, finite-difference Hessian to precondition DFT's relaxation, 6 runs (6 atoms): 7 to 8 s each on 4 vCPUs (Intel Xeon), summing to 43 s.", "VASP, rev-vdW-DF2 relaxation in a fixed cell for the elastic constants, 6 runs (6 atoms, 16×16×16 k-mesh): from 91 min (5 steps) to 4.8 h (12 steps) on 16 vCPUs, summing to 16 h.", "Together these used 264 vCPU-hours."]}}